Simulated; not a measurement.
{"formula": "C22H28CuN2O10", "space_group": "P-1", "property": "band gap", "method": {"name": "HSE06, without phonons or spin–orbit coupling", "program": "dft", "known_error": "In our tests on nine magnetic oxides of copper, HSE06's gap was always wider than the measured one, by 1.4 eV on average."}, "notes": ["Excitations within a partly filled d shell can absorb light far below this gap.", "Coordinates of k are in the reciprocal axes of the conventional cell.", "The remaining notes are on the crystal's structure and ground state.", "r²SCAN binds monovalent Cu in oxides too weakly against divalent Cu and the metal, by about 0.1 eV for each Cu atom in our test against measurement. So it makes Cu₂O unstable against CuO and Cu, though the real one is stable.", "r²SCAN+rVV10 can choose the wrong magnetic order, or give one to a crystal that really has none."], "caution": "The crystal's structure or ground state is in some doubt; see the notes after the results.", "structure": {"cell": {"a": 7.589, "b": 8.133, "c": 9.216, "alpha": 85.28, "beta": 89.02, "gamma": 79.92}, "sites": [["N", "2i", 0.3308, 0.5229, 0.8794], ["H", "2i", 0.019, 0.4699, 0.3084], ["H", "2i", 0.067, 0.2746, 0.2342], ["H", "2i", 0.1813, 0.4126, 0.0372], ["H", "2i", 0.2193, 0.3035, 0.8785], ["H", "2i", 0.227, 0.3352, 0.3489], ["H", "2i", 0.2349, 0.1827, 0.5872], ["H", "2i", 0.2959, 0.777, 0.8391], ["H", "2i", 0.3969, 0.2932, 1.0026], ["H", "2i", 0.425, 0.4287, 0.682], ["H", "2i", 0.4071, 0.5701, 0.186], ["H", "2i", 0.4953, 0.0465, 0.3215], ["H", "2i", 0.4375, 0.1456, 0.7504], ["H", "2i", 0.4869, 0.6205, 0.7174], ["H", "2i", 0.5283, 0.0368, 0.128], ["Cu", "1a", 0, 0, 0], ["C", "2i", -0.0007, 0.1156, 0.6993], ["C", "2i", 0.0036, 0.2601, 0.4593], ["C", "2i", 0.0848, 0.3396, 0.3308], ["C", "2i", 0.092, 0.1876, 0.5801], ["C", "2i", 0.1892, 0.8822, 0.3163], ["C", "2i", 0.2481, 0.6763, 0.9072], ["C", "2i", 0.2775, 0.8081, 0.4491], ["C", "2i", 0.2794, 0.3746, 0.9538], ["C", "2i", 0.2896, 0.9605, 0.2055], ["C", "2i", 0.4671, 0.4991, 0.7675], ["C", "2i", 0.48, 0.9771, 0.2271], ["O", "2i", 0.0922, 0.052, 0.8097], ["O", "2i", 0.1279, 0.7063, 0.9985], ["O", "2i", 0.1738, 0.7345, 0.5556], ["O", "2i", 0.2248, 0.0218, 0.0841], ["O", "2i", 0.4331, 0.7976, 0.4836]], "relaxed_in": "r²SCAN+rVV10", "starting_structure": "a measured one from the Crystallography Open Database"}, "values": {"band_gap_eV": 3.95, "gap_type": "direct", "valence_top_at": "zone-boundary point k = (0.5, 0, 0)", "conduction_bottom_at": "zone-boundary point k = (0.5, 0, 0)", "least_direct_gap_eV": 3.95, "sizes_of_the_largest_moments_within_atomic_spheres_μB": {"Cu": 0.76}}, "ground_state": {"method": "r²SCAN+rVV10", "program": "dft", "energy_above_hull_meV_per_atom": 193, "band_gap_eV": 1.76, "magnetic_order": "ferromagnetic", "kind_of_order_is_decided_in_this_method": false}, "notes_on_the_results": {"notes": ["Both edges belong to the minority spin.", "The remaining notes are on the crystal's structure and ground state.", "Its volume ends 7% smaller than in the measured structure from which it began. The calculation leaves out thermal and zero-point expansion.", "The magnetic order is undecided, since the lowest states are too close to rank with confidence. The spins lie 7.6 Å or more apart and hardly couple, so they would be paramagnetic at all but the lowest temperatures."]}, "run_times": {"this_property": ["HSE06 single point with band energies (63 atoms, 18 k-points, bands at 6 k-points, spin-polarised): 83 s on 32 vCPUs (Intel Xeon)."]}}